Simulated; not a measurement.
{"property": "binding energies and charge levels of a defect pair", "host": "Hf₀.₅Zr₀.₅O₂ in hafnia's polar orthorhombic form, with Hf and Zr in alternate (001) planes", "formula": "HfZrO4", "space_group": "Pc", "defect": "Al on a site of Zr next to Sc on a site of Hf", "symbol": "Al_Zr–Sc_Hf", "method": "The defects' values and the gaps are calculated by DFT, and not measured. The main ones are the hybrid HSE06's, with PBE0's and r²SCAN's beside them where those were obtained. The program is the DFT code, a plane-wave PAW code, at 420 eV, with one mean-value k-point in each supercell. In every functional the cell is held at r²SCAN's lattice, and the host's sites and the distances between them are r²SCAN's. At each charge r²SCAN relaxed many starts in the small cell (sites, bonds made or broken, spins and random moves), and the best of those in the main cell. HSE06 then relaxed the best few at the charges that might be stable, with further starts where a carrier might settle on one atom. PBE0, whose gap is wider, relaxed HSE06's lowest states again. Charged cells have Kumagai and Oba's correction (Phys. Rev. B 89, 195205), by our own code, with the static permittivity. Band edges are the perfect crystal's in the same functional, a hybrid's from a coarse mesh plus r²SCAN's change to a fine one, and they aren't shifted to the measured gap. As a check of the size, r²SCAN's lowest structures were relaxed again in the large cell. There is no spin–orbit coupling, dispersion term or vibrational energy. Each run's spin is collinear and fixed. Open shells with no net spin were tried only on dangling bonds in a covalent crystal, or where some moments had turned over by themselves. Holes on separate anions were mostly tried only with parallel spins, so their net spin is undecided.", "known_error": "Against 60 measured levels of pairs, most of them in Si and none a deep one in an oxide, this method's HSE06 missed by 0.09 eV on average and by at most 0.42, so close levels or spins may be in the wrong order, and 14 of the 60 came out metastable or at or beyond a band's edge. Against 18 measured binding energies HSE06 missed by 0.21 eV on average and by at most 0.74, nearly always binding too strongly. Other functionals' values weren't checked against measurements. Levels in wide-gap oxides and nitrides are probably less sure, since they move with the share of exact exchange. The large cell moved about 95% of r²SCAN's levels and bindings by 0.09 eV or less, though it tends to move a layered host's further. Searching 61 defects again, with three times the random moves, found a lower state in HSE06 for 5 of them, by 0.2 to 0.5 eV, and at 7 of 183 stable charges.", "definitions": "The two parts are nearest neighbours of their kinds of site, and an interstitial lies beside its partner or on an atom beside it. A binding energy is the separate parts' energy less the pair's, so it's positive where they attract. At a fixed charge the parts share it in the cheapest way that their counted states allow, which may leave a hole (h⁺) or an electron (e⁻) to the crystal. At a given Fermi level each has its own stable charge, and electrons come and go at that level. A neutral defect is the lowest of its neutral state and its charged ones with their carriers given to the crystal, at the band's edge or self-trapped. Each charge has the lowest sites, shape and spin that were found for it, so a level may join states on unlike sites. Levels are thermodynamic. Stable charges, structures and unlabelled values are HSE06's. A level at or just beyond an edge is of a localised state, and may lie inside the real gap, above all where HSE06's is too narrow. Another functional's values are for the same charges, from its own valence band, and may lie outside its own gap. They're left out where no such state was obtained in it, or its lowest isn't counted. A state isn't counted if a carrier has over 30% of its weight spread on the far half of the atoms, so shallow, hydrogen-like levels are missing, and such a donor or acceptor shows as charged across the gap. Nor is one in which the host breaks down at an extreme charge, by joining its anions with more holes than the parts bring or by further atoms leaving their sites, though most that have a milder charge's shape do count, as do most pairs with v_O at +2. Such states weren't searched in full. A state's energy is its cell's less the perfect cell's, with its electrons exchanged at the valence band's top and no reservoir for its atoms. Its nearest atoms are in Å from its middle. An atom's moment is the spin in its share of the cell, which can be a neighbour's dangling bond's. A small v is a vacancy.", "notes_with_values_in_HSE06_unless_they_name_another_method": ["At charges of +5 and above the search is much less sure in this polar host. In HSE06, like defects in polar HfO₂ and Hf₀.₅Zr₀.₅O₂ differed there by up to 2 eV.", "Some of these results are doubtful; see the notes after them."], "band_gap_eV": {"HSE06": 5.58, "PBE0": 6.35, "r2SCAN": 4.47}, "binding_energies": {"at_fixed_charge": [{"reaction": "Al_Zr(+1) + Sc_Hf(+1) → Al_Zr–Sc_Hf(+2)", "doubt": "Undecided, since in HSE06 it would move by -1.1 eV with the rearranged states that aren't counted.", "binding_eV": {"HSE06": 1.06, "PBE0": 1.05, "r2SCAN": 0.71, "r2SCAN_in_the_large_cell": 0.69}}, {"reaction": "Al_Zr(0) + Sc_Hf(0) → Al_Zr–Sc_Hf(0)", "doubt": "Undecided, since in HSE06 it would move by -0.9 eV with the rearranged states that aren't counted.", "binding_eV": {"HSE06": 1.2, "PBE0": 1.19, "r2SCAN": 0.74, "r2SCAN_in_the_large_cell": 0.73}}, {"reaction": "Al_Zr(-1) + Sc_Hf(-1) → Al_Zr–Sc_Hf(-2)", "binding_eV": {"HSE06": -0.07, "PBE0": -0.07, "r2SCAN": -0.08, "r2SCAN_in_the_large_cell": -0.09}}], "by_fermi_level_in_HSE06": [{"fermi_level": "the host's own trapped hole's", "reaction": "Al_Zr(+1) + Sc_Hf(+1) → Al_Zr–Sc_Hf(+2)", "doubt": "Undecided, since in HSE06 it would move by -1.6 eV with the rearranged states that aren't counted.", "binding_eV": {"HSE06": 1.06}}, {"fermi_level": "mid-gap", "reaction": "Al_Zr(-1) + Sc_Hf(-1) → Al_Zr–Sc_Hf(-2)", "binding_eV": {"HSE06": -0.07}}, {"fermi_level": "the conduction band's bottom", "reaction": "Al_Zr(-1) + Sc_Hf(-1) → Al_Zr–Sc_Hf(-2)", "binding_eV": {"HSE06": -0.07}}], "between_neutral_defects_in_HSE06": {"binding_eV": {"HSE06": 1.2}, "with_their_carriers_in_the_crystal": []}}, "stable_charges_in_HSE06": [2, 0, -2], "charge_transition_levels": [{"transition": "(+2/0)", "above_valence_band_eV": {"HSE06": 0.44, "PBE0": 0.82, "r2SCAN": -0.13, "r2SCAN_in_the_large_cell": -0.14}, "below_conduction_band_in_HSE06_eV": 5.14}, {"transition": "(0/-2)", "above_valence_band_eV": {"HSE06": 1.5, "PBE0": 1.88, "r2SCAN": 0.63, "r2SCAN_in_the_large_cell": 0.63}, "below_conduction_band_in_HSE06_eV": 4.08}], "levels_of_metastable_charges_between": [{"transition": "(+2/+1)", "above_valence_band_eV": {"HSE06": 0.49, "r2SCAN": 0.02}, "below_conduction_band_in_HSE06_eV": 5.09}, {"transition": "(+1/0)", "above_valence_band_eV": {"HSE06": 0.38, "r2SCAN": -0.28}, "below_conduction_band_in_HSE06_eV": 5.2}, {"transition": "(0/-1)", "above_valence_band_eV": {"HSE06": 1.71, "r2SCAN": 0.67}, "below_conduction_band_in_HSE06_eV": 3.87}, {"transition": "(-1/-2)", "above_valence_band_eV": {"HSE06": 1.29, "r2SCAN": 0.59}, "below_conduction_band_in_HSE06_eV": 4.29}], "parts_alone": {"Al_Zr": {"stable_charges_in_HSE06": [1, 0, -1], "charge_transition_levels": [{"transition": "(+1/0)", "above_valence_band_eV": {"HSE06": 0.52, "PBE0": 0.9, "r2SCAN": -0.1, "r2SCAN_in_the_large_cell": -0.11}, "below_conduction_band_in_HSE06_eV": 5.06}, {"transition": "(0/-1)", "above_valence_band_eV": {"HSE06": 1.02, "PBE0": 1.4, "r2SCAN": 0.35, "r2SCAN_in_the_large_cell": 0.35}, "below_conduction_band_in_HSE06_eV": 4.56}]}, "Sc_Hf": {"stable_charges_in_HSE06": [1, 0, -1], "charge_transition_levels": [{"transition": "(+1/0)", "above_valence_band_eV": {"HSE06": 0.5, "PBE0": 0.88, "r2SCAN": -0.13, "r2SCAN_in_the_large_cell": -0.12}, "below_conduction_band_in_HSE06_eV": 5.09}, {"transition": "(0/-1)", "above_valence_band_eV": {"HSE06": 0.72, "PBE0": 1.1, "r2SCAN": 0.09, "r2SCAN_in_the_large_cell": 0.09}, "below_conduction_band_in_HSE06_eV": 4.87}]}}, "states": [{"method": "HSE06", "charge": 2, "stable_for_fermi_levels_eV": [0.0, 0.44], "net_spin_μB": 2, "structure": "One Sc lies on a 7-fold site of Hf, with 7 O at 2.07 to 2.25 Å. One Al lies 0.32 Å from a 7-fold site of Zr, with 5 O at 1.83 to 1.95 Å. Those two atoms are 3.70 Å apart. Of the host's other atoms, these have drawn together: O–O from 2.73 to 1.45 Å. Its largest moments, in μB, are 0.88 on O, 0.80 on O and 0.10 on O.", "energy_eV": {"HSE06": 17239.962}, "of_which_Kumagai_Oba_correction_eV": -0.301, "nearest_atoms": ["Sc -1.19 0.04 -1.42", "Al 1.19 -0.04 1.42", "O 2.55 -0.81 2.36", "O 0.57 1.28 2.61", "O 0.27 -0.91 0.01", "O 0.01 -1.18 2.46", "O 1.89 1.50 0.44", "O -1.96 1.78 -2.24", "O -2.49 -0.96 -0.10", "O 0.01 -1.23 -2.62", "O -1.50 1.31 0.30", "O -2.68 -0.92 -2.65", "O 0.56 1.24 -2.08", "O 2.94 -0.94 -0.17", "O -2.90 1.65 0.36"]}, {"method": "HSE06", "charge": 1, "stable_for_fermi_levels_eV": null, "net_spin_μB": 1, "structure": "One Sc lies on a 7-fold site of Hf, with 7 O at 2.09 to 2.27 Å. One Al lies 0.33 Å from a 7-fold site of Zr, with 5 O at 1.83 to 1.95 Å. Those two atoms are 3.69 Å apart. Of the host's other atoms, these have drawn together: O–O from 2.73 to 1.45 Å. Its largest moments, in μB, are 0.87 on O.", "energy_eV": {"HSE06": 17240.455}, "of_which_Kumagai_Oba_correction_eV": -0.213}, {"method": "HSE06", "charge": 0, "stable_for_fermi_levels_eV": [0.44, 1.5], "net_spin_μB": 0, "structure": "One O lies between the sites, with 1 O at 1.47 Å, 1 Al at 1.85 Å and 1 Sc at 2.37 Å. One Al lies 0.47 Å from a 7-fold site of Zr, with 6 O at 1.83 to 2.24 Å. One Sc lies on a 7-fold site of Hf, with 7 O at 2.04 to 2.37 Å. A 3-fold site of O is empty, 1.03 Å from the O, 2.45 Å from the Al and 2.20 Å from the Sc.", "energy_eV": {"HSE06": 17240.839}, "of_which_Kumagai_Oba_correction_eV": 0, "nearest_atoms": ["O -0.28 0.11 0.17", "Al -0.40 1.58 1.29", "Sc 0.04 -1.34 -1.67", "O -1.75 0.20 0.15", "O 1.05 2.35 2.11", "O -1.51 2.72 2.26", "O -0.79 0.41 2.76", "O -1.19 2.63 -0.22", "O -0.86 0.31 -2.47", "O 1.17 -2.73 -2.86", "O -1.29 -2.37 -0.33", "O 1.79 -0.28 -2.35", "O 1.38 -2.47 -0.30", "O -1.51 -2.39 -2.89", "Zr 2.55 -1.39 1.02", "O 3.15 0.33 0.18", "O 1.80 -0.31 2.67", "O 1.52 2.50 -0.45"], "next_state_found": {"method": "HSE06", "higher_by_eV": {"HSE06": 0.08}, "net_spin_μB": 0, "structure": "One O lies between the sites, with 1 O at 1.45 Å, 1 Al at 1.83 Å and 1 Sc at 2.55 Å. One Al lies 0.59 Å from a 7-fold site of Zr, with 5 O at 1.82 to 1.96 Å. One Sc lies on a 7-fold site of Hf, with 7 O at 2.04 to 2.55 Å. A 3-fold site of O is empty, 1.18 Å from the O, 2.50 Å from the Al and 2.22 Å from the Sc."}}, {"method": "HSE06", "charge": -1, "stable_for_fermi_levels_eV": null, "net_spin_μB": 1, "structure": "One Al lies 0.36 Å from a 7-fold site of Zr, with 6 O at 1.91 to 2.00 Å. One Sc lies on a 7-fold site of Hf, with 7 O at 2.03 to 2.41 Å. Those two atoms are 3.98 Å apart. Its largest moments, in μB, are 0.86 on O.", "energy_eV": {"HSE06": 17242.553}, "of_which_Kumagai_Oba_correction_eV": 0.347}, {"method": "HSE06", "charge": -2, "stable_for_fermi_levels_eV": [1.5, 5.58], "net_spin_μB": 0, "structure": "One Al lies on a 7-fold site of Zr, with 6 O at 1.91 to 2.13 Å. One Sc lies on a 7-fold site of Hf, with 7 O at 2.04 to 2.56 Å. Those two atoms are 3.98 Å apart.", "energy_eV": {"HSE06": 17243.842}, "of_which_Kumagai_Oba_correction_eV": 0.822, "nearest_atoms": ["Al -1.59 -0.03 -1.20", "Sc 1.59 0.03 1.20", "O -1.99 -0.95 0.43", "O -0.58 -1.44 -2.05", "O -0.21 1.04 -0.32", "O -3.15 -0.94 -2.03", "O -2.30 1.30 -2.56", "O 0.65 -1.64 0.50", "O 0.15 1.06 2.37", "O -2.73 1.37 -0.08", "O 2.09 -0.94 3.04", "O 3.29 -0.99 0.39", "O 2.62 1.43 -0.09", "O 2.83 1.43 2.46", "O 0.40 1.27 -2.81"], "next_state_found": {"method": "HSE06", "higher_by_eV": {"HSE06": 0.05}, "net_spin_μB": 0, "structure": "One Al lies 0.31 Å from a 7-fold site of Zr, with 6 O at 1.87 to 2.06 Å. One Sc lies on a 7-fold site of Hf, with 7 O at 2.06 to 2.35 Å. Those two atoms are 3.17 Å apart."}}, {"method": "HSE06", "charge": -3, "stable_for_fermi_levels_eV": null, "net_spin_μB": 1, "structure": "One Al lies 0.30 Å from a 7-fold site of Zr, with 6 O at 1.91 to 2.07 Å. One Sc lies on a 7-fold site of Hf, with 7 O at 2.00 to 2.59 Å. Those two atoms are 3.97 Å apart. Its largest moments, in μB, are 0.40 on Zr.", "energy_eV": {"HSE06": 17249.621}, "of_which_Kumagai_Oba_correction_eV": 1.396}, {"method": "HSE06", "charge": -4, "stable_for_fermi_levels_eV": null, "net_spin_μB": 0, "structure": "One Al lies 0.33 Å from a 7-fold site of Zr, with 6 O at 1.88 to 2.04 Å. One Sc lies on a 7-fold site of Hf, with 7 O at 2.00 to 2.63 Å. Those two atoms are 3.99 Å apart. Of the host's other atoms, these have drawn together: O–Zr from 3.23 to 2.48 Å.", "energy_eV": {"HSE06": 17255.253}, "of_which_Kumagai_Oba_correction_eV": 2.077}, {"method": "HSE06", "charge": -5, "stable_for_fermi_levels_eV": null, "net_spin_μB": 1, "structure": "One Al lies on a 7-fold site of Zr, with 6 O at 1.86 to 2.05 Å. One Sc lies on a 7-fold site of Hf, with 7 O at 2.01 to 2.65 Å. Those two atoms are 4.01 Å apart. Of the host's other atoms, these have drawn together: O–Zr from 3.23 to 2.45 Å and Hf–O from 3.28 to 2.73 Å. Its largest moments, in μB, are 0.36 on Zr.", "energy_eV": {"HSE06": 17261.251}, "of_which_Kumagai_Oba_correction_eV": 2.858}, {"method": "HSE06", "charge": -6, "stable_for_fermi_levels_eV": null, "net_spin_μB": 0, "structure": "One Al lies on a 7-fold site of Zr, with 6 O at 1.89 to 2.13 Å. One Sc lies on a 7-fold site of Hf, with 7 O at 2.02 to 2.53 Å. Those two atoms are 3.96 Å apart. Of the host's other atoms, these have drawn together: Hf–O from 3.28 to 2.42 Å. Of the host's other atoms, these have drawn apart: Zr–O from 2.26 to 2.98 Å.", "energy_eV": {"HSE06": 17267.149}, "of_which_Kumagai_Oba_correction_eV": 3.62}, {"method": "HSE06", "charge": -7, "stable_for_fermi_levels_eV": null, "net_spin_μB": 1, "structure": "One Al lies on a 7-fold site of Zr, with 6 O at 1.84 to 2.02 Å. One Sc lies on a 7-fold site of Hf, with 7 O at 2.01 to 2.51 Å. Those two atoms are 3.89 Å apart. Of the host's other atoms, these have drawn together: Hf–O from 3.28 to 2.36 Å and Hf–Zr from 3.42 to 2.86 Å. Of the host's other atoms, these have drawn apart: Hf–O from 2.25 to 2.95 Å. Its largest moments, in μB, are 0.47 on Zr and 0.32 on Hf.", "energy_eV": {"HSE06": 17273.629}, "of_which_Kumagai_Oba_correction_eV": 4.916}], "search": {"charges_tried": [-8, -7, -6, -5, -4, -3, -2, -1, 0, 1, 2], "r2SCAN_relaxations_in_the_small_cell": 639, "r2SCAN_relaxations_in_the_main_cell": 77, "HSE06_relaxations": 47}, "host_crystal": {"lattice": "relaxed in r²SCAN", "primitive_cell_Å": ["0.0000 5.0513 0.0000", "-0.0078 0.0000 5.0786", "5.2656 0.0000 -0.0080"], "atoms_Å": ["Hf 0.1747 1.1744 0.0010", "Zr 5.1052 3.8692 2.5347", "Zr 2.4724 1.1821 2.5387", "Hf 2.8075 3.8769 -0.0031", "O 0.6838 2.1651 1.8207", "O 4.5383 2.8609 4.3656", "O 1.9054 2.1904 4.3696", "O 3.3166 2.8862 1.8166", "O 1.2180 4.8622 3.8199", "O 4.0558 0.1906 1.2611", "O 1.4230 4.8608 1.2651", "O 3.8508 0.1891 3.8159"], "static_permittivity_in_r2SCAN_xx_yy_zz": [20.5, 25.8, 24.5], "supercells": {"small": {"atoms": 96, "nearest_image_Å": 10.5}, "main": {"atoms": 144, "nearest_image_Å": 12.5, "matrix": [[-2, 1, -1], [1, -2, -1], [-1, -2, 1]], "k_point": [0.188, 0.187, -0.25]}, "large": {"atoms": 312, "nearest_image_Å": 16}}}, "notes_on_the_results": {"notes_with_values_in_HSE06_unless_they_name_another_method": ["Al_Zr–Sc_Hf(+2) is metastable: in r²SCAN the same atoms are 0.89 eV lower as another defect, which isn't counted and wasn't itself searched. There: One O lies between the sites, with 1 O at 1.48 Å, 1 Al at 1.86 Å and 1 Zr at 2.50 Å. One Al lies 0.60 Å from a 7-fold site of Hf, with 5 O at 1.83 to 1.92 Å. One Sc lies on a 7-fold site of Zr, with 7 O at 2.03 to 2.28 Å. A 3-fold site of O is empty, 1.12 Å from the O, 2.49 Å from the Al and 5.01 Å from the Sc. Of the host's other atoms, these have drawn together: O–O from 2.73 to 1.48 Å.", "Al_Zr–Sc_Hf(+2) has more bonds between the host's anions than at -2, so its further holes may be held by the rearranged host as much as by the defect.", "Al_Zr–Sc_Hf(0) has more of the host's atoms off their sites than at -2, so its further carriers may be held by the rearranged host as much as by the defect.", "In r²SCAN, at some Fermi levels, the atoms of Al_Zr–Sc_Hf are lower as another defect of charge +2, which isn't counted. There: One O lies between the sites, with 1 O at 1.48 Å, 1 Al at 1.86 Å and 1 Zr at 2.50 Å. One Al lies 0.60 Å from a 7-fold site of Hf, with 5 O at 1.83 to 1.92 Å. One Sc lies on a 7-fold site of Zr, with 7 O at 2.03 to 2.28 Å. A 3-fold site of O is empty, 1.12 Å from the O, 2.49 Å from the Al and 5.01 Å from the Sc. Of the host's other atoms, these have drawn together: O–O from 2.73 to 1.48 Å.", "Al_Zr–Sc_Hf(+1) has a state in which atoms of the host have joined or left their sites to take the further holes, which isn't counted. It would lie under the less positive charges for a Fermi level below 0.97 eV.", "Al_Zr–Sc_Hf(+2) has a state in which atoms of the host have joined or left their sites to take the further holes, which isn't counted. It would lie under the less positive charges for a Fermi level below 0.87 eV. The state that is given lies 0.85 eV above it.", "As the cell gives it, Al_Zr would also take the charge -5 within 0.5 eV of the conduction band. That isn't counted, as those electrons may be the host's own, and so may those of any level as near to that band.", "Al_Zr(+1) has a state in which atoms of the host have joined or left their sites to take the further holes, which isn't counted. It would lie under the less positive charges for a Fermi level below 1.30 eV. The state that is given lies 1.07 eV above it.", "Al_Zr(+2) has a state in which atoms of the host have joined or left their sites to take the further holes, which isn't counted. It would lie under the less positive charges for a Fermi level below 1.14 eV.", "As the cell gives it, Sc_Hf would also take the charge -5 within 0.5 eV of the conduction band. That isn't counted, as those electrons may be the host's own, and so may those of any level as near to that band.", "Sc_Hf(+1) has a state in which atoms of the host have joined or left their sites to take the further holes, which isn't counted. It would lie under the less positive charges for a Fermi level below 1.05 eV. The state that is given lies 0.88 eV above it.", "Sc_Hf(+2) has a state in which atoms of the host have joined or left their sites to take the further holes, which isn't counted. It would lie under the less positive charges for a Fermi level below 0.81 eV.", "In HSE06 the host traps a hole by itself, 0.34 eV from the band's edge, so a further one that a defect holds no more than 0.05 eV deeper isn't counted."]}, "run_times": ["search of many r²SCAN relaxations, four at a time, in the small cell, 13 runs (96 atoms): 1,619 to 3,621 s each on 16 vCPUs (AMD EPYC).", "r²SCAN relaxation, in the main cell, 78 runs: 61 to 655 s each on 8 vCPUs (AMD EPYC, Intel Xeon).", "HSE06 band edges, in the primitive cell (12 atoms): 27 s on 32 vCPUs (AMD EPYC).", "r²SCAN band edges, in the primitive cell, 2 runs (12 atoms): 9 to 48 s each on 32 vCPUs (AMD EPYC).", "HSE06 relaxation, in the main cell, 48 runs: 7 to 24 s each on one H100.", "r²SCAN relaxation, in the large cell: 78 s on 32 vCPUs (AMD EPYC).", "r²SCAN relaxation, in the large cell, 4 runs: 7 to 15 s each on one H100.", "PBE0 relaxation, in the main cell, 5 runs: 6 to 11 s each on one H100.", "PBE0 band edges, in the primitive cell (12 atoms): 24 s on 32 vCPUs (AMD EPYC)."]}